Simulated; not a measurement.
{"formula": "Mn2ZrWO8", "space_group": "Cmmm", "property": "effective masses", "method": {"name": "r²SCAN+U without spin–orbit coupling or phonons, as the bare bands' conductivity masses, averaged over each edge's carriers at 300 K", "program": "The DFT code and BoltzTraP2 26.3.1", "known_error": "We have no test on magnets, whose masses depend strongly on the functional and the U."}, "notes": ["A carrier's mass is the harmonic mean over directions.", "The distance to the next band is the least at one k-point, among the states within 0.1 eV of the edge.", "The masses are averaged over magnetic domains.", "The moments are held in their order, which a real crystal may have lost at 300 K. Another order, even of nearly the same energy, can halve or double a heavy mass.", "These masses can depend strongly on the U, and with the same U two codes differed by a quarter in one of our tests. Real carriers in such a crystal may hop as small polarons, which are left out.", "The remaining notes are on the crystal's structure and ground state.", "In our tests on oxides, the gap in r²SCAN with a U missed measured ones by 0.5 eV on average, and was about as often too wide as too narrow.", "r²SCAN+U can choose the wrong magnetic order, or give one to a crystal that really has none."], "caution": "Some of these results are doubtful; see the notes after them.", "values": {"electron_mass_mₑ": 1.3, "electron_masses_by_direction_mₑ": {"along a": 0.5, "along c": 3.2, "along b": 24}, "electron_density_of_states_mass_mₑ": 2.9, "effective_density_of_conduction_states_at_300_K_per_cm3": 1.3e+20, "distance_to_the_next_conduction_band_of_its_spin_eV": 0.63, "hole_mass_mₑ": 1.5, "hole_masses_by_direction_mₑ": {"along b": 0.64, "along a": 4.8, "along c": 5.4}, "hole_density_of_states_mass_mₑ": 2.2, "effective_density_of_valence_states_at_300_K_per_cm3": 8.2e+19, "distance_to_the_next_valence_band_of_its_spin_eV": 0.43}, "structure": {"cell": {"a": 6.522, "b": 7.024, "c": 6.05}, "sites": [["Mn", "4k", 0, 0, 0.2496], ["Zr", "2b", 0.5, 0, 0], ["W", "2c", 0.5, 0, 0.5], ["O", "4g", 0.1834, 0, 0], ["O", "4h", 0.1974, 0, 0.5], ["O", "8n", 0, 0.3158, 0.2704]], "relaxed_in": "r²SCAN+U (U = 1.7 eV on Mn and 3 eV on W)", "starting_structure": "a calculated one from the Alexandria database"}, "ground_state": {"method": "r²SCAN+U", "program": "dft", "energy_above_hull_meV_per_atom": 58, "magnetic_order": "antiferromagnetic"}, "notes_on_the_results": {"notes": ["The gap of these bands, 1.31 eV, is well under HSE06's, 2.64, but HSE06 can overstate the gaps of such compounds, so either may be the nearer.", "The magnetic cell is twice as large as the crystal's primitive cell. That folds the bands, so the next band can be the same one, brought from another wavevector."]}, "run_times": {"this_property": ["r²SCAN+U single point with band energies, 6 runs (24 atoms, 144 k-points, spin-polarised): from 29 s (bands at 26 k-points) to 72 s (bands at 320 k-points) on 16 vCPUs (AMD EPYC), summing to 5.5 min.", "BoltzTraP2, band interpolation and Boltzmann transport (24 atoms, 8 bands, 594 irreducible k-points): 41 s on 4 vCPUs (AMD EPYC).", "Together these used 91 vCPU-minutes."]}}